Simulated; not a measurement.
{"material": "amorphous Al₅₇Bi₄₃ oxide", "family": "optical oxide films and glasses", "design": {"base": "Al", "second": "Bi", "second_percent": 43, "third": null, "third_percent": 0, "fourth": null, "fourth_percent": 0}, "nominal_atomic_percent": {"Al": 22.8, "Bi": 17.2, "O": 60.0}, "method": "One cell of this glass, which learned potentials quenched from the melt and DFT then relaxed. One cell's values scatter about the glass's. Springs kept the hot anions from pairing. So fast a quench leaves more disorder than a real glass has, and the composition may really crystallise or unmix. VASP then calculated the cells in r²SCAN+rVV10 at one k-point, without spin. A learned potential proposes how the ions follow a strain or a field, and directions in which it slides are pinned. That can leave one cell's modulus a fifth too high. The moduli are Voigt's averages, an upper bound. Neighbours are counted within 1.32 times the cation's usual distance to its three nearest anions, and their means are over the cations. The mean bond length averages each kind of bond's median. The formation energy is from the elements' crystals and molecules, with no correction. The electrons' responses are plain r²SCAN's. The spectrum is of independent electrons on a finer mesh, with the empty bands raised by HSE06's shift. Tauc's line is fitted where α is 30,000 to 200,000 per cm, and no gap is given where it ends well below the cells' lowest transitions. The index is at 633 nm, from ε∞ in a finite field, with that spectrum's dispersion.", "check_against_measurements": {"summary": "Against measurements on dense films and bulk glasses of oxides and oxynitrides, this method's mean error, and its root-mean-square error in a change, were: density 1% low and 5% (45 cases); Young's modulus 18% low and 21% (29 cases); index 1% high and 3% (34 cases); dielectric constant κ 3% low and 37% (76 cases); Tauc gap 13% low and 23% (31 cases, and 1 with no value). Over amorphous materials of all sorts, they were 1% high and 2% for 50 bond lengths, and 1% high and 13% for 53 coordination numbers. No formation energy or thermal conductivity was compared.", "properties": {"density": {"bar": "met", "least_change_taken_as_resolved": "12%"}, "Young's modulus": {"bar": "missed, with an error in a change of 21% (23% among films), against a bar of 11% and 64% for predicting no change", "least_change_taken_as_resolved": "26%"}, "refractive index": {"bar": "missed, with an error in a change of 4.1% among films, against a bar of 3.5% and 19% for predicting no change", "least_change_taken_as_resolved": "7%"}, "dielectric constant κ": {"bar": "missed, with an error in a change of 37% (45% among films), against a bar of 15% and 90% for predicting no change", "least_change_taken_as_resolved": "57%"}, "Tauc gap": {"bar": "missed, with an error in a change of 23%, against a bar of 9% and 39% for predicting no change", "least_change_taken_as_resolved": "26%"}, "mean bond length": {"bar": "missed, with an error in a change of 2.7% among films, against a bar of 2% and 22% for predicting no change", "least_change_taken_as_resolved": "4%"}, "mean coordination number": {"bar": "missed, with an error in a change of 13% (15% among films), against a bar of 10% and 69% for predicting no change", "least_change_taken_as_resolved": "17%"}}}, "atoms_in_the_cell": {"Al": 23, "Bi": 17, "O": 60}, "density_g_per_cm3": 5.914, "youngs_modulus_gpa": 73.613, "mean_coordination": 4.475, "mean_bond_length_angstrom": 2.02, "formation_energy_ev_per_atom": -2.398, "bulk_modulus_gpa": 53.133, "shear_modulus_gpa": 29.002, "hse06_gap_between_levels_at_gamma_ev": 3.867, "failures": ["It gave no response to a field. Its Born charges missed their sum rule by over 0.1 e an atom, as a stalled run's can, and it is left out."], "structure_from_the_learned_potential": {"cubic_cell_side_angstrom": 11.353, "positions_angstrom": {"Al": [[2.158, 2.266, 10.245], [5.731, 6.823, 1.2], [11.117, 3.76, 5.282], [9.741, 5.625, 9.392], [0.379, 6.605, 3.761], [0.854, 9.12, 0.766], [4.954, 5.33, 3.721], [2.82, 6.674, 8.296], [6.867, 0.337, 7.466], [3.486, 8.145, 10.986], [2.81, 10.896, 11.099], [5.229, 7.002, 6.3], [8.927, 2.16, 6.005], [1.136, 1.172, 1.587], [9.957, 8.582, 5.485], [7.348, 4.301, 2.227], [8.168, 8.939, 7.812], [1.736, 3.874, 7.717], [0.285, 6.377, 6.849], [10.609, 4.817, 2.37], [3.377, 10.906, 2.817], [3.191, 7.808, 2.657], [8.792, 10.915, 9.839]], "Bi": [[1.29, 5.254, 11.044], [8.094, 5.92, 5.38], [10.235, 2.581, 0.27], [9.293, 7.898, 0.801], [9.882, 10.961, 3.309], [6.655, 9.458, 4.761], [6.492, 10.258, 0.772], [6.616, 1.32, 3.601], [7.522, 2.923, 9.12], [5.178, 3.807, 6.576], [0.369, 8.696, 9.064], [6.414, 6.346, 9.283], [0.025, 0.694, 8.214], [2.648, 2.113, 4.612], [4.236, 2.731, 1.435], [4.357, 9.992, 7.941], [1.941, 9.397, 5.481]], "O": [[6.693, 8.294, 1.454], [4.74, 8.773, 6.201], [9.356, 3.757, 5.439], [0.666, 2.3, 5.016], [8.763, 6.675, 10.423], [8.573, 1.141, 4.639], [2.456, 7.761, 9.623], [6.503, 7.425, 4.99], [7.624, 11.12, 2.513], [7.291, 0.181, 9.156], [4.243, 3.803, 3.252], [10.229, 1.857, 7.086], [6.594, 5.344, 1.073], [1.931, 7.294, 3.704], [4.693, 0.665, 2.385], [9.947, 0.9, 9.823], [6.786, 8.282, 8.629], [5.191, 0.326, 7.009], [5.648, 3.724, 8.656], [4.118, 9.761, 11.019], [8.505, 4.679, 8.565], [2.086, 5.178, 8.817], [2.166, 11.016, 1.466], [11.198, 8.02, 11.045], [0.844, 1.667, 11.262], [10.743, 6.579, 2.285], [7.494, 2.0, 7.092], [6.583, 5.744, 6.871], [3.131, 3.463, 6.784], [9.467, 9.707, 8.745], [10.854, 4.46, 10.146], [8.47, 10.029, 11.33], [3.961, 9.307, 3.056], [6.726, 4.922, 3.815], [10.964, 9.5, 1.924], [0.116, 4.833, 3.926], [0.501, 4.627, 6.656], [2.708, 3.704, 11.051], [1.324, 2.442, 8.683], [2.442, 11.304, 4.275], [2.352, 10.345, 7.339], [9.058, 4.17, 2.13], [10.969, 7.082, 5.306], [1.756, 7.306, 7.036], [3.326, 1.024, 10.426], [4.512, 6.672, 7.948], [4.432, 5.697, 5.356], [8.906, 7.859, 6.68], [4.525, 6.612, 2.531], [10.801, 6.639, 8.372], [6.737, 2.645, 2.002], [2.37, 8.096, 1.063], [8.812, 9.05, 4.224], [2.326, 2.152, 2.41], [10.794, 1.241, 2.016], [0.266, 3.987, 1.232], [11.165, 9.833, 5.675], [4.822, 7.036, 11.06], [7.515, 10.214, 6.7], [1.304, 10.082, 10.647]]}}, "structure_relaxed_by_dft": {"cubic_cell_side_angstrom": 11.296, "positions_angstrom": {"Al": [[2.144, 2.267, 10.217], [5.728, 6.789, 1.192], [11.074, 3.701, 5.271], [9.672, 5.621, 9.354], [0.399, 6.562, 3.762], [0.865, 9.115, 0.771], [4.922, 5.268, 3.695], [2.813, 6.629, 8.244], [6.81, 0.342, 7.411], [3.48, 8.094, 10.926], [2.811, 10.851, 11.051], [5.197, 6.956, 6.242], [8.863, 2.185, 5.993], [1.108, 1.14, 1.578], [9.892, 8.529, 5.454], [7.328, 4.257, 2.19], [8.116, 8.926, 7.754], [1.739, 3.834, 7.682], [0.276, 6.326, 6.82], [10.584, 4.781, 2.385], [3.376, 10.822, 2.801], [3.198, 7.752, 2.641], [8.72, 10.874, 9.789]], "Bi": [[1.276, 5.28, 11.008], [8.06, 5.903, 5.308], [10.15, 2.596, 0.3], [9.252, 7.909, 0.823], [9.821, 10.917, 3.349], [6.585, 9.412, 4.674], [6.433, 10.247, 0.787], [6.546, 1.362, 3.586], [7.453, 2.893, 9.138], [5.183, 3.772, 6.539], [0.39, 8.661, 9.0], [6.411, 6.32, 9.233], [11.291, 0.69, 8.191], [2.695, 2.108, 4.577], [4.206, 2.698, 1.351], [4.364, 9.903, 7.923], [1.95, 9.34, 5.485]], "O": [[6.65, 8.271, 1.479], [4.697, 8.723, 6.137], [9.304, 3.77, 5.396], [0.691, 2.255, 4.973], [8.681, 6.705, 10.337], [8.499, 1.164, 4.629], [2.447, 7.723, 9.565], [6.433, 7.36, 4.893], [7.559, 11.054, 2.547], [7.197, 0.17, 9.117], [4.213, 3.74, 3.225], [10.219, 1.917, 7.017], [6.618, 5.328, 1.04], [1.942, 7.268, 3.704], [4.697, 0.611, 2.328], [9.812, 0.971, 9.76], [6.717, 8.297, 8.566], [5.136, 0.326, 6.951], [5.578, 3.71, 8.635], [4.112, 9.712, 10.946], [8.441, 4.648, 8.547], [2.082, 5.14, 8.786], [2.128, 10.904, 1.472], [11.16, 7.988, 11.0], [0.818, 1.636, 11.197], [10.704, 6.541, 2.291], [7.45, 2.003, 7.089], [6.561, 5.715, 6.824], [3.113, 3.418, 6.721], [9.424, 9.71, 8.669], [10.776, 4.466, 10.132], [8.439, 9.994, 11.284], [4.0, 9.235, 3.03], [6.687, 4.838, 3.777], [10.887, 9.48, 1.909], [0.16, 4.791, 3.928], [0.497, 4.584, 6.639], [2.703, 3.704, 11.022], [1.342, 2.408, 8.648], [2.47, 11.218, 4.265], [2.312, 10.265, 7.385], [9.041, 4.117, 2.125], [10.899, 7.031, 5.287], [1.746, 7.262, 6.986], [3.358, 1.073, 10.485], [4.497, 6.654, 7.895], [4.395, 5.639, 5.324], [8.833, 7.809, 6.642], [4.504, 6.537, 2.498], [10.74, 6.61, 8.331], [6.734, 2.606, 1.918], [2.368, 8.059, 1.058], [8.757, 8.974, 4.175], [2.336, 2.095, 2.365], [10.721, 1.244, 2.034], [0.301, 3.963, 1.243], [11.091, 9.788, 5.636], [4.81, 6.987, 11.0], [7.487, 10.191, 6.623], [1.304, 10.064, 10.57]]}}, "run_times": ["melt and quench on the learned potential PET-MAD-S 1.6, 6 runs (100 atoms): 4,340 to 6,805 s each on 4 vCPUs (AMD EPYC, Intel Xeon).", "r²SCAN+rVV10 relaxation in VASP, 6 runs (100 atoms): 264 to 499 s each on 16 vCPUs (AMD EPYC, Intel Xeon).", "r²SCAN response to a field in VASP, 3 runs (100 atoms): 899 to 1,320 s each on 16 vCPUs (AMD EPYC, Intel Xeon).", "r²SCAN response to a field in VASP (again, by damped steps, as the Born charges had missed their sum rule), 2 runs (100 atoms): 1,389 to 1,968 s each on 16 vCPUs (AMD EPYC, Intel Xeon).", "r²SCAN+rVV10 force constants in VASP (100 atoms): 558 s on 16 vCPUs (AMD EPYC).", "r²SCAN+rVV10 elastic constants in VASP, 6 runs (100 atoms): 569 to 1,208 s each on 16 vCPUs (AMD EPYC, Intel Xeon).", "HSE06 levels in VASP, 4 runs (100 atoms): 149 to 296 s each on 16 vCPUs (AMD EPYC).", "r²SCAN optical spectrum in VASP, 4 runs (100 atoms): 370 to 636 s each on 16 vCPUs (AMD EPYC, Intel Xeon).", "r²SCAN response to a field in VASP (again, by damped steps, as the Born charges had missed their sum rule), with no result: 3,013 s on 16 vCPUs (AMD EPYC).", "r²SCAN response to a field in VASP, with no result: 3,065 s on 16 vCPUs (AMD EPYC)."]}